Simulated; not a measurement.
{"formula": "HfCoGe", "space_group": "P-62m", "property": "magnetic ground state among collinear orders", "method": {"name": "r²SCAN", "program": "dft", "known_error": "On metals of V to Ni other than oxides and halides in our tests, it told rightly whether a magnet has a net moment or is an antiferromagnet in 82 of 96, made strong magnets' net moments 14% too large on average, and gave moments to 13 of 22 that have no magnetic order. Its competing phases and elements may have used any of our builds. Put on one zero, their energies agreed within 0.13 meV per atom in nine of ten, but about one magnetic run in fifty ended in another state."}, "notes": ["The moments are spins alone, and a site's is that within a sphere whose radius is about 0.4 of its atom's shortest bond.", "A label such as Co2 counts that element's sites, in the structure's order.", "The values with spin–orbit coupling rest on a further run, with no atom moved and the spins started along c. All the others leave it out.", "r²SCAN puts the magnetic metals Cr, Fe and Co too low in energy beside many of their compounds, so one that has been made can seem unstable, most of all where that element is among its competing phases.", "Plain r²SCAN's moments in the antiferromagnetic metals that we tested were about right where the measured ones are large, but 1 to 2 μB too high where those are about 2 μB or less. Plain r²SCAN also gives moments, small or large, to many metals that have no magnetic order."], "caution": "Some of these results are doubtful; see the notes after them.", "structure": {"cell": {"a": 6.701, "c": 3.46}, "sites": [["Hf", "3f", 0.3946, 0, 0], ["Co", "1a", 0, 0, 0], ["Co", "2d", "1/3", "2/3", 0.5], ["Ge", "3g", 0.7381, 0, 0.5]], "relaxed_in": "r²SCAN", "starting_structure": "a calculated one from the Alexandria database"}, "values": {"magnetic_order": "antiferromagnetic", "kind_of_order_is_decided_in_this_method": true, "net_moment_μB_per_formula_unit": 0.0, "site_moments_μB": {"Co2": [0.75, -0.75]}, "with_spin_orbit": {"sizes_of_spin_moments_μB": {"Co": {"from": 0.0, "to": 0.75}}}, "without_it_on_the_same_k_points": {"sizes_of_spin_moments_μB": {"Co": {"from": 0.0, "to": 0.75}}}, "list_of_orders": [{"order": "the ground state's order (spins opposed in half of the Co2–Co2 pairs at 3.46 Å and all at 3.86 Å)", "energy_meV_per_magnetic_atom": -38}, {"order": "spins opposed in none of the Co2–Co2 pairs at 3.46 Å and all at 3.86 Å (1.0 μB on Co)", "energy_meV_per_magnetic_atom": -28}, {"order": "spins opposed in none of the Co2–Co2 pairs at 3.46 Å and 2/3 at 3.86 Å", "energy_meV_per_magnetic_atom": -13.2}, {"order": "spins opposed in none of the Co2–Co2 pairs at 3.46 Å and 1/3 at 3.86 Å", "energy_meV_per_magnetic_atom": -1.2}, {"order": "parallel spins (0.2 μB on Co)", "energy_meV_per_magnetic_atom": 0}]}, "ground_state": {"method": "r²SCAN", "program": "dft", "energy_above_hull_meV_per_atom": 57}, "notes_on_the_results": {"notes": ["By their coarse meshes of k-points, the list's energies can be several meV off.", "The crystal lies 57 meV per atom above another structure of this formula, one from the Materials Project in space group Pnma.", "Spins are opposed in half of the Co2–Co2 pairs at 3.46 Å and in all at 3.87 Å.", "This is the lowest state found from 11 collinear starts. The list's distances and energies, per magnetic atom, are from rougher runs with fewer k-points, on the structure relaxed from parallel spins. With the two compared states relaxed and with the full k-points, this state lies 43 meV per magnetic atom below parallel spins. The list leaves out the state without moments, which lies at +6.3. The atoms that count as magnetic here are 2/3 of the Co.", "In its magnetic order, a distortion shifts atoms by up to 0.02 Å, which is averaged out in the structure that is given."]}}